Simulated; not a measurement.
{"formula": "LaCu2As2", "space_group": "P4/nmm", "property": "Bader charges", "method": {"name": "r²SCAN, with Bader's analysis of the density", "program": "our DFT code", "known_error": "In our tests on over 100 crystals, our DFT code's and VASP's mean charges of an element differed by 0.01 e in the median, and by about 0.3 e at most, in perchlorates, where our DFT code's match a calculation with all the electrons."}, "notes": ["Sites are numbered by element in the order of the structure's list, and are given only where an element's atoms differ by 0.05 e or more.", "A Bader charge is not an oxidation state: in a salt it's usually smaller, and in an alloy it also counts how the atoms share the space.", "Our own script averages the atoms' charges, and gives any maximum of the density on a bond between two like atoms of a non-metal or metalloid to those atoms.", "Electrons between the atoms, as in an electride, count as an atom's unless the density has a maximum there."], "caution": "The crystal's structure or ground state is in some doubt; see the notes after the results.", "structure": {"origin_choice": 2, "cell": {"a": 4.382, "c": 9.612}, "sites": [["La", "2c", 0.25, 0.25, 0.2523], ["Cu", "2a", 0.75, 0.25, 0], ["Cu", "2c", 0.25, 0.25, 0.6191], ["As", "2b", 0.75, 0.25, 0.5], ["As", "2c", 0.25, 0.25, 0.8679]], "relaxed_in": "r²SCAN", "starting_structure": "a calculated one from the Alexandria database"}, "values": {"mean_charges_e": {"La": 1.63, "Cu": 0.04, "As": -0.86}, "charges_of_unlike_sites_e": {"As1": -0.7, "As2": -1.01}, "mean_basin_volumes_Å3": {"La": 21.5, "Cu": 13.7, "As": 21.8}}, "ground_state": {"method": "r²SCAN", "program": "our DFT code", "energy_above_hull_meV_per_atom": 53, "magnetic_order": "none"}, "notes_on_the_results": {"notes": ["The remaining notes are on the crystal's structure and ground state.", "The crystal lies 53 meV per atom above another structure of this formula, one built by analogy with a form of ThCu₂As₂, in space group Pnma."]}, "run_times": {"this_property": ["Our DFT code, r²SCAN single point with Bader charges (10 atoms, 486 k-points): 43 s on 4 vCPUs (Intel Xeon)."]}}